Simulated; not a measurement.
{"formula": "BaCaLa2Te4", "space_group": "P2/m", "property": "Bader charges", "method": {"name": "r²SCAN+rVV10, with Bader's analysis of the density", "program": "our DFT code", "known_error": "In our tests on over 100 crystals, our DFT code's and VASP's mean charges of an element differed by 0.01 e in the median, and by about 0.3 e at most, in perchlorates, where our DFT code's match a calculation with all the electrons."}, "notes": ["A Bader charge is not an oxidation state: in a salt it's usually smaller, and in an alloy it also counts how the atoms share the space.", "Our own script averages the atoms' charges, and gives any maximum of the density on a bond between two like atoms of a non-metal or metalloid to those atoms.", "Electrons between the atoms, as in an electride, count as an atom's unless the density has a maximum there.", "The values leave out spin–orbit coupling."], "values": {"mean_charges_e": {"Ba": 1.27, "Ca": 1.46, "La": 1.57, "Te": -1.47}, "mean_basin_volumes_Å3": {"Ba": 27.6, "Ca": 15.7, "La": 25.2, "Te": 47.2}}, "structure": {"cell": {"a": 8.001, "b": 4.605, "c": 8.121, "beta": 109.06}, "sites": [["Ba", "1a", 0, 0, 0], ["Ca", "1e", 0.5, 0.5, 0], ["La", "1f", 0, 0.5, 0.5], ["La", "1g", 0.5, 0, 0.5], ["Te", "2m", 0.2611, 0, 0.7499], ["Te", "2n", 0.2645, 0.5, 0.2589]], "relaxed_in": "r²SCAN+rVV10", "starting_structure": "a calculated one from the Alexandria database"}, "ground_state": {"method": "r²SCAN+rVV10", "program": "our DFT code", "energy_above_hull_meV_per_atom": 60, "magnetic_order": "none"}, "repeats": [{"of": "Bader's analysis", "report": ["The program critic2 divided VASP's r²SCAN+rVV10 density of our DFT code's structure among the atoms by Bader's method.", "Bader charges, in e, as each element's mean: Ba +1.26, Ca +1.45, La +1.55 and Te −1.45."]}], "run_times": {"this_property": ["Our DFT code, r²SCAN+rVV10 single point with Bader charges (8 atoms, 320 k-points): 21 s on 16 vCPUs (AMD EPYC)."]}}